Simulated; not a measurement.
{"series": "Guests put into the same voids of amorphous Ti₄₂C₁₇N₄₁, in which only the guest changes", "guest": "Zr", "host": "amorphous Ti₄₂C₁₇N₄₁", "what": "One extra Zr atom, put in turn into each cell's roomiest void and the roomiest that lies 4.5 Å or more from that, and the lowest way that was found out of the place in which it comes to rest. That can be the site of a host atom, which it has pushed away. These are single hops, often uphill or with neighbours moving too, and not a path across the film.", "method": "Plane-wave PAW DFT in our DFT code, in neutral cells at the host's own lattice, with a Gaussian smearing of 0.1 eV and no vibrational terms. r²SCAN relaxed the atoms to about 0.025 eV/Å, and ran climbing-image elastic bands to 0.06, at the one k-point (¼, ¼, ¼) and without the program's default test that a top has only one unstable direction. Its energies are single points with a search for lower electronic states, on a shifted 2×2×2 mesh, with a smooth cutoff centred on 510 eV, and are extrapolated to no smearing. PBEsol and RPBE have the same structures, scaled to the host's volume in that functional, with no relaxation or search of their own, so a very low barrier can come out negative. They start from r²SCAN's state, or for a foreign guest from V to Ni afresh, with a moment on it.", "search": "The learned potential PET-MAD-S 1.6 let the guest fall, up to six times, to any lower state that it found within 2 Å or behind a barrier under 0.3 eV. It then pulled it in up to 16 directions until it rested in a well 2 Å or more away, and relaxed up to six of those paths. r²SCAN ran up to four of the lowest. From r²SCAN's start, another learned potential then made bands to up to 32 points around the guest, and r²SCAN ran up to three of the lowest. Where r²SCAN met a lower start, both searches proposed again from there, for up to six rounds in all. r²SCAN's lowest band from the last start that moves the guest 1.8 Å or more is given, with any that ends in a well preferred.", "definitions": "The solution energy is the cell's with the guest, less the host's and that of an atom of the guest's element. Where the host relaxed to a lower state once the guest was taken out, that state is the reference (host_settled_by_eV). The barrier is the path's top over its start, and the top over the element is the sum of those two. Any settling of the glass along the path counts in its top and end. Where the guest's resting place includes the chief moves of a still lower state, which the same cell reached once a guest was taken out in another run, that one is the reference (host_settled_in_another_run_by_eV). An element's reference is its crystal, relaxed in each functional: hexagonal close-packed Zr. A rate is (kT/h) exp(−barrier/kT), with that prefactor assumed, for a guest that is already at the start. It ignores the hop back, and so is no rate of diffusion. Neighbours lie within 0.45 Å of the sum of the two covalent radii. Charges and volumes are Bader's, and are null where the program warned of unstable basins at or beside the guest, and for Be, whose charges proved erratic. Moments are Hirshfeld's, and in a host that is otherwise no magnet a small one on the cell alone may be an artefact. atoms_near lists those within 3.6 Å of the guest, by their x, y and z from it in Å. band is at the one k-point, and gives each image's distance of the guest from its start in Å, and its energy in eV. Of the other bands, an unfinished one was usually stopped as too high, so its top is no saddle, and one to no well ends under 0.05 eV below its top. band's_warnings are the program's own codes. estimated_change_at_a_relaxed_volume_eV comes from the pressures and the bulk modulus, and isn't included in any value.", "lab_check": "This missed its check. It rests on three loose measurements of Cu's activation energy, with a mark of 25% on average. The last probably includes the energy of solution, and our mean top over the element is 58% under it. We found no value that we could use for amorphous Ta–N, Ta–Si–N, Ti–Si–N, W–N or a carbide. In 32 scored cases in metallic glasses the same barrier was on average 53% off, and too low in all. So these single hops' barriers and rates shouldn't be taken for those of long-range diffusion. No solution energy was checked.", "known_errors": "Sites differ, so in nitrides and carbides a case's mean solution energy has a standard error of about 0.24 eV (34% of its typical size), and its mean barrier one of 0.23 eV (18%). In other hosts those are 0.16 eV (26%) and 0.18 eV (16%). A missed path leaves a barrier too high, and a missed site leaves a solution energy too high and usually its barrier too low. A settling of the glass that no run exposed counts as binding, and leaves a solution energy too low. The later rounds of the search lowered the first round's top by over 0.1 eV in 161 of 791 voids. In 5% of hops the motion across the top is chiefly the host's, so the barrier of the guest's own step may differ. In 15 cases, a search twice as hard from another seed moved 90 solution energies by a mean of 0.24 eV (31% of their mean size): 22 down and 14 up by over 0.1 eV, and at worst by 2.0. It moved 88 barriers by a mean of 0.29 eV (22% of their mean size): 22 down and 24 up by over 0.1 eV, and at worst by 2.5. It moved those 15 cases' mean barriers by a mean of 0.16 eV (12% of their mean size). Going from the one k-point to the mesh moved 1309 barriers of voids and vacancies by a mean of 0.05 eV (5% of their mean size), and a 3×3×3 mesh then moved 16 voids' barriers by a mean of 0.02 eV (1% of their mean size). VASP's r²SCAN, on the same structures, differed from 23 barriers by a mean of 0.005 eV (0.5% of their mean size). The test of a top's order left 13 voids' barriers unchanged, 12 of them in metallic glasses. Three more, in trial cells of nitrides, gave no comparison, as the repeat found a lower start. No larger cell was tried.", "the_host": {"cells": "3 periodic cells with no surface, chosen from four or five for a low energy and no strong Bragg peak, though so small a cell can be partly ordered or demixed. Learned potentials quenched them from the melt (NEP89, under 1 GPa, at about 100 K/ps; PET-MAD-S 1.6 at about 800 K/ps), with springs to keep hot anions from pairing. The learned PET-MAD-S 1.6 annealed each briefly and kept whichever of 380 or more local disturbances, swaps of unlike atoms among them, lowered it, and r²SCAN relaxed it to about zero stress. Such a glass can still settle further, and a deposited film can be more porous, less pure or crystalline.", "atoms_in_a_cell": {"C": 20, "N": 50, "Ti": 50}, "in_r²SCAN_without_spin": {"density_g_cm3": 4.28, "one_cell's_rough_bulk_modulus_GPa": 150, "states_at_the_Fermi_level_per_eV_and_atom": 0.25, "mean_Bader_charges_e": {"C": -0.75, "N": -1.59, "Ti": 1.89}}}, "over_the_voids": {"solution_energy_eV": {"count": 6, "mean": {"PBEsol": -2.46, "RPBE": -1.51}, "r²SCAN's_range": [-3.46, -1.46], "r²SCAN's_standard_error": 0.31, "methods'_agreement_beyond_0.05_eV": {"on_each_member's_sign": {"agree": 6, "disagree": 0}, "on_each_pair's_order": {"agree": 10, "disagree": 2, "too_close_to_tell": 3}}}, "barrier_eV": {"count": 6, "mean": {"r²SCAN": 1.31, "PBEsol": 1.44, "RPBE": 1.16}, "r²SCAN's_range": [0.92], "r²SCAN's_standard_error": 0.16, "methods'_agreement_beyond_0.05_eV": {"on_each_member's_sign": {"agree": 6, "disagree": 0}, "on_each_pair's_order": {"agree": 11, "disagree": 2, "too_close_to_tell": 2}}}, "top_over_the_element_eV": {"count": 6, "mean": {"r²SCAN": -0.62, "PBEsol": -1.02, "RPBE": -0.34}, "r²SCAN's_range": [-2.09, 0.14], "r²SCAN's_standard_error": 0.33, "methods'_agreement_beyond_0.05_eV": {"on_each_member's_sign": {"agree": 4, "disagree": 2}, "on_each_pair's_order": {"agree": 12, "too_close_to_tell": 2}}}}, "voids": [{"cell": 1, "solution_energy_eV": {"r²SCAN": -1.79, "PBEsol": -2.18, "RPBE": -1.3}, "barrier_eV": {"r²SCAN": 0.92, "PBEsol": 0.93, "RPBE": 0.92}, "top_over_the_element_eV": {"r²SCAN": -0.87, "PBEsol": -1.25, "RPBE": -0.38}, "end_over_start_eV": {"r²SCAN": 0.38, "PBEsol": 0.44, "RPBE": 0.32}, "log10_of_the_hop's_rate_per_s": {"100 °C": {"r²SCAN": 0.5, "PBEsol": 0.3, "RPBE": 0.5, "spread": 0.2}, "400 °C": {"r²SCAN": 6.3, "PBEsol": 6.2, "RPBE": 6.3, "spread": 0.1}}, "host_settled_by_eV": {"r²SCAN": 0.27}, "in_r²SCAN": {"start's_distance_from_the_void_Å": 0.2, "at_the_start": {"neighbours": {"C": {"count": 4, "shortest_Å": 2.18, "mean_Å": 2.44}, "N": {"count": 4, "shortest_Å": 2.19, "mean_Å": 2.25}, "Ti": {"count": 8, "shortest_Å": 2.92, "mean_Å": 3.28}}, "charge_e": 2.06, "volume_Å³": 12.1, "moment_μB": 0.0, "atoms_near": "C -0.37 0.75 -2.01; N -1.55 -0.52 1.45; N 1.92 -0.83 0.64; N 0.54 1.92 1.09; N -0.11 -2.06 -1.14; C -0.82 2.08 0.91; C -1.30 1.63 -1.49; C -1.67 1.99 -0.18; Ti -1.51 -2.48 0.33; Ti 1.04 -0.85 -2.62; Ti 2.28 0.83 1.72; C -2.76 -0.85 1.20; Ti 1.78 -2.64 -0.51; Ti -0.36 -1.39 3.01; N 0.80 0.39 3.34; C 0.00 0.77 -3.41; Ti -0.57 1.89 2.99; N -2.87 -1.77 -1.24"}, "host_atoms_displaced_over_1_Å_at_the_start": {}, "rise_in_the_cell's_pressure_on_insertion_GPa": 0.58, "estimated_change_at_a_relaxed_volume_eV": {"solution_energy": -0.01, "barrier": 0.01}, "at_the_top": {"neighbours": {"C": {"count": 5, "shortest_Å": 2.19, "mean_Å": 2.32}, "N": {"count": 4, "shortest_Å": 2.35, "mean_Å": 2.5}, "Ti": {"count": 9, "shortest_Å": 2.78, "mean_Å": 3.41}}, "charge_e": 1.92, "volume_Å³": 13.1, "moment_μB": 0.0, "atoms_near": "C 0.62 0.87 -1.91; C -1.65 -0.74 1.43; N -0.81 -0.09 2.20; C -0.34 1.79 -1.48; C 0.14 2.17 0.91; C -0.73 2.25 -0.20; N 0.85 -2.08 -0.94; N 1.41 1.72 1.02; Ti -0.49 -2.69 0.53; N -1.83 -1.77 -1.13; Ti 2.00 -0.80 -2.36; N 3.01 -0.94 0.63; Ti -0.54 -1.98 -2.60; Ti 0.29 1.56 2.91; C 1.02 0.81 -3.27; Ti 3.07 0.65 1.68; Ti 0.57 -1.34 3.28; Ti -1.92 2.64 1.49; Ti -3.17 -1.67 0.35"}, "moving_most_across_the_top": "the guest", "at_the_end": {"neighbours": {"C": {"count": 5, "shortest_Å": 2.26, "mean_Å": 2.41}, "N": {"count": 4, "shortest_Å": 2.2, "mean_Å": 2.38}, "Ti": {"count": 8, "shortest_Å": 2.81, "mean_Å": 3.18}}, "charge_e": 1.94, "volume_Å³": 12.3, "moment_μB": 0.0}, "jump_Å": 1.96, "neighbours_left_behind": 7, "other_atoms_that_moved_over_1_Å": [], "band": [[0.0, 0.0], [0.1, 0.3], [0.4, 0.51], [1.0, 0.9], [1.5, 0.7], [1.9, 0.5], [2.0, 0.4]], "other_bands'_tops_eV": ["1.70 (unfinished)", "1.74 (unfinished)", "2.03 (unfinished)"], "moved_with_spin": false, "rise_in_the_cell's_pressure_from_start_to_top_GPa": -0.5}}, {"cell": 1, "doubts": ["Some of these results are doubtful; see the notes after them."], "solution_energy_eV": {"r²SCAN": -3.46, "PBEsol": -3.87, "RPBE": -2.95}, "barrier_eV": {"r²SCAN": 1.38, "PBEsol": 1.49, "RPBE": 1.29}, "top_over_the_element_eV": {"r²SCAN": -2.09, "PBEsol": -2.38, "RPBE": -1.66}, "end_over_start_eV": {"r²SCAN": 0.28, "PBEsol": 0.55, "RPBE": 0.28}, "log10_of_the_hop's_rate_per_s": {"100 °C": {"r²SCAN": -5.7, "PBEsol": -7.2, "RPBE": -4.5, "spread": 2.7}, "400 °C": {"r²SCAN": 2.8, "PBEsol": 2.0, "RPBE": 3.5, "spread": 1.5}}, "host_settled_in_another_run_by_eV": {"r²SCAN": 0.27}, "in_r²SCAN": {"start's_distance_from_the_void_Å": 3.1, "at_the_start": {"neighbours": {"C": {"count": 1, "shortest_Å": 2.77, "mean_Å": 2.77}, "N": {"count": 5, "shortest_Å": 2.06, "mean_Å": 2.26}, "Ti": {"count": 8, "shortest_Å": 2.85, "mean_Å": 3.1}}, "charge_e": 2.18, "volume_Å³": 12.0, "moment_μB": 0.0}, "host_atoms_displaced_over_1_Å_at_the_start": {"C": 1, "N": 1, "Ti": 1}, "rise_in_the_cell's_pressure_on_insertion_GPa": 0.72, "estimated_change_at_a_relaxed_volume_eV": {"solution_energy": -0.02, "barrier": -0.04}, "at_the_top": {"neighbours": {"C": {"count": 4, "shortest_Å": 2.24, "mean_Å": 2.44}, "N": {"count": 3, "shortest_Å": 2.0, "mean_Å": 2.24}, "Ti": {"count": 8, "shortest_Å": 2.94, "mean_Å": 3.29}}, "charge_e": 2.17, "volume_Å³": 12.0, "moment_μB": 0.0}, "moving_most_across_the_top": "Ti, 3.2 Å from the guest", "at_the_end": {"neighbours": {"C": {"count": 4, "shortest_Å": 2.23, "mean_Å": 2.47}, "N": {"count": 3, "shortest_Å": 1.99, "mean_Å": 2.15}, "Ti": {"count": 8, "shortest_Å": 2.98, "mean_Å": 3.31}}, "charge_e": 2.21, "volume_Å³": 11.5, "moment_μB": 0.0}, "jump_Å": 1.95, "neighbours_left_behind": 7, "other_atoms_that_moved_over_1_Å": ["Ti 1.9"], "band": [[0.0, 0.0], [0.3, 0.16], [0.7, 0.44], [1.2, 0.6], [1.6, 0.2], [1.7, 0.32], [1.8, 1.42], [1.8, 0.63], [1.9, 0.41], [1.9, 0.42], [1.9, 0.28]], "other_bands'_tops_eV": ["1.49", "1.49", "2.24 (unfinished)", "2.67 (unfinished)", "2.77 (unfinished)"], "moved_with_spin": false, "rise_in_the_cell's_pressure_from_start_to_top_GPa": 0.62}, "notes_on_the_results": {"doubts": ["The motion across the top is chiefly that of other atoms, so the barrier of the hopping atom's own step may differ."]}}, {"cell": 2, "solution_energy_eV": {"r²SCAN": -1.83, "PBEsol": -2.51, "RPBE": -1.42}, "barrier_eV": {"r²SCAN": 1.93, "PBEsol": 2.19, "RPBE": 1.89}, "top_over_the_element_eV": {"r²SCAN": 0.1, "PBEsol": -0.33, "RPBE": 0.47}, "end_over_start_eV": {"r²SCAN": 0.6, "PBEsol": 0.85, "RPBE": 0.44}, "log10_of_the_hop's_rate_per_s": {"100 °C": {"r²SCAN": -13.2, "PBEsol": -16.6, "RPBE": -12.6, "spread": 4.0}, "400 °C": {"r²SCAN": -1.3, "PBEsol": -3.2, "RPBE": -1.0, "spread": 2.2}}, "in_r²SCAN": {"start's_distance_from_the_void_Å": 0.4, "at_the_start": {"neighbours": {"N": {"count": 6, "shortest_Å": 2.18, "mean_Å": 2.31}, "Ti": {"count": 11, "shortest_Å": 2.75, "mean_Å": 3.23}}, "charge_e": 1.93, "volume_Å³": 12.9, "moment_μB": 0.0}, "host_atoms_displaced_over_1_Å_at_the_start": {}, "rise_in_the_cell's_pressure_on_insertion_GPa": 0.14, "estimated_change_at_a_relaxed_volume_eV": {"solution_energy": 0.0, "barrier": -0.02}, "at_the_top": {"neighbours": {"C": {"count": 1, "shortest_Å": 2.39, "mean_Å": 2.39}, "N": {"count": 5, "shortest_Å": 2.08, "mean_Å": 2.43}, "Ti": {"count": 8, "shortest_Å": 2.61, "mean_Å": 3.27}}, "charge_e": 1.82, "volume_Å³": 14.5, "moment_μB": 0.0, "atoms_near": "N -0.79 0.56 -1.84; N -0.95 -0.57 1.82; N 2.07 -0.03 -0.80; C -2.03 0.22 1.25; Ti -1.92 1.73 -0.37; Ti 1.94 -1.97 -0.05; N -0.28 2.79 0.08; N -1.97 -1.90 -0.97; Ti 1.42 -0.13 -2.71; Ti -1.81 -1.00 -2.73; N 0.13 -1.86 -2.89; Ti -1.06 0.93 3.16; N 0.40 2.22 2.67; Ti 0.15 -1.85 2.99; Ti -3.51 -0.72 -0.26"}, "moving_most_across_the_top": "the guest", "at_the_end": {"neighbours": {"C": {"count": 1, "shortest_Å": 2.41, "mean_Å": 2.41}, "N": {"count": 6, "shortest_Å": 2.1, "mean_Å": 2.38}, "Ti": {"count": 10, "shortest_Å": 2.83, "mean_Å": 3.1}}, "charge_e": 1.83, "volume_Å³": 12.9, "moment_μB": 0.0}, "jump_Å": 3.12, "neighbours_left_behind": 12, "other_atoms_that_moved_over_1_Å": [], "band": [[0.0, 0.0], [0.3, 0.1], [0.5, 0.1], [0.6, 0.11], [0.9, 1.11], [1.7, 2.04], [2.5, 1.42], [2.9, 0.89], [3.0, 1.19], [3.1, 0.69]], "other_bands'_tops_eV": ["2.05", "2.37 (unfinished)", "4.91 (unfinished)"], "moved_with_spin": false, "rise_in_the_cell's_pressure_from_start_to_top_GPa": 0.66}}, {"cell": 2, "barrier_eV": {"RPBE": 0.8}, "end_over_start_eV": {"PBEsol": -0.78, "RPBE": -1.06}, "log10_of_the_hop's_rate_per_s": {"100 °C": {"r²SCAN": -0.7, "PBEsol": -3.0, "RPBE": 2.0, "spread": 5.0}, "400 °C": {"r²SCAN": 5.6, "PBEsol": 4.3, "RPBE": 7.1, "spread": 2.8}}, "in_r²SCAN": {"start's_distance_from_the_void_Å": 2.6, "at_the_start": {"neighbours": {"C": {"count": 2, "shortest_Å": 2.32, "mean_Å": 2.35}, "N": {"count": 5, "shortest_Å": 2.15, "mean_Å": 2.34}, "Ti": {"count": 7, "shortest_Å": 2.69, "mean_Å": 3.25}}, "charge_e": 2.07, "volume_Å³": 12.4, "moment_μB": 0.0, "atoms_near": "N -0.78 -1.00 -1.74; N 1.97 -0.25 0.99; C -1.66 1.08 -1.21; N -0.74 -1.84 1.31; C -1.98 -0.36 -1.28; N -1.24 1.34 1.63; N 1.07 2.24 -0.45; Ti 2.45 0.78 -0.80; N 2.20 -0.81 -1.89; Ti -1.73 -0.35 2.45; Ti 1.17 -1.39 2.49; Ti -0.36 2.68 -1.82; N -3.01 -1.12 -0.77; C -2.23 2.33 -0.90; N 0.41 1.32 -3.06; C -0.99 2.64 1.87; Ti -1.86 -2.97 -0.14; Ti -1.26 0.25 -3.27; N -0.13 -0.37 3.56"}, "host_atoms_displaced_over_1_Å_at_the_start": {}, "rise_in_the_cell's_pressure_on_insertion_GPa": -0.13, "estimated_change_at_a_relaxed_volume_eV": {"solution_energy": 0.0, "barrier": -0.03}, "at_the_top": {"neighbours": {"C": {"count": 2, "shortest_Å": 2.31, "mean_Å": 2.47}, "N": {"count": 6, "shortest_Å": 2.09, "mean_Å": 2.31}, "Ti": {"count": 7, "shortest_Å": 2.8, "mean_Å": 3.22}}, "charge_e": 2.24, "volume_Å³": 11.2, "moment_μB": 0.0}, "moving_most_across_the_top": "Ti, 2.8 Å from the guest", "at_the_end": {"neighbours": {"C": {"count": 2, "shortest_Å": 2.56, "mean_Å": 2.74}, "N": {"count": 5, "shortest_Å": 2.07, "mean_Å": 2.21}, "Ti": {"count": 6, "shortest_Å": 3.03, "mean_Å": 3.13}}, "charge_e": 2.24, "volume_Å³": 12.2, "moment_μB": 0.0}, "jump_Å": 2.2, "neighbours_left_behind": 7, "other_atoms_that_moved_over_1_Å": ["Ti 2.0"], "band": [[0.0, 0.0], [0.1, 0.39], [0.3, 0.52], [0.6, 0.65], [0.8, 0.78], [1.0, 1.02], [1.3], [1.6, 0.62], [1.8, -0.02], [2.0, -0.29], [2.2, -0.62]], "other_bands'_tops_eV": ["1.94", "0.31 (to no well)", "0.45 (to no well)"], "moved_with_spin": false, "rise_in_the_cell's_pressure_from_start_to_top_GPa": 1.22}}, {"cell": 3, "solution_energy_eV": {"r²SCAN": -1.46, "PBEsol": -2.02, "RPBE": -1.15}, "barrier_eV": {"r²SCAN": 1.03, "PBEsol": 1.22, "RPBE": 0.78}, "top_over_the_element_eV": {"r²SCAN": -0.43, "PBEsol": -0.8, "RPBE": -0.37}, "end_over_start_eV": {"r²SCAN": 0.8, "PBEsol": 0.96, "RPBE": 0.49}, "log10_of_the_hop's_rate_per_s": {"100 °C": {"r²SCAN": -1.1, "PBEsol": -3.6, "RPBE": 2.4, "spread": 6.0}, "400 °C": {"r²SCAN": 5.4, "PBEsol": 4.0, "RPBE": 7.3, "spread": 3.3}}, "in_r²SCAN": {"start's_distance_from_the_void_Å": 0.9, "at_the_start": {"neighbours": {"C": {"count": 1, "shortest_Å": 2.42, "mean_Å": 2.42}, "N": {"count": 5, "shortest_Å": 2.03, "mean_Å": 2.3}, "Ti": {"count": 10, "shortest_Å": 2.91, "mean_Å": 3.29}}, "charge_e": 2.03, "volume_Å³": 13.2, "moment_μB": 0.0, "atoms_near": "N -0.14 -1.81 -0.90; N -0.28 -1.03 1.88; N 1.82 0.32 -1.33; N -1.83 1.00 0.97; C 2.37 0.47 -0.10; N 0.21 2.50 -1.06; Ti -0.57 1.02 2.66; Ti 1.65 -1.59 -1.92; Ti 0.24 -2.92 0.74; Ti -1.30 2.79 0.14; Ti -3.15 0.63 -0.43; Ti 0.97 1.46 -2.81; N -0.24 2.87 1.86; N -0.16 0.04 -3.48; Ti 2.17 2.74 -0.58; N -2.96 -0.47 -1.96; Ti 1.34 -1.21 3.10"}, "host_atoms_displaced_over_1_Å_at_the_start": {"Ti": 1}, "rise_in_the_cell's_pressure_on_insertion_GPa": 1.2, "estimated_change_at_a_relaxed_volume_eV": {"solution_energy": -0.03, "barrier": -0.18}, "at_the_top": {"neighbours": {"N": {"count": 5, "shortest_Å": 2.02, "mean_Å": 2.17}, "Ti": {"count": 12, "shortest_Å": 2.86, "mean_Å": 3.46}}, "charge_e": 2.28, "volume_Å³": 12.1, "moment_μB": 0.0}, "moving_most_across_the_top": "N, 2.1 Å from the guest", "at_the_end": {"neighbours": {"N": {"count": 5, "shortest_Å": 2.02, "mean_Å": 2.15}, "Ti": {"count": 12, "shortest_Å": 2.86, "mean_Å": 3.48}}, "charge_e": 2.28, "volume_Å³": 12.0, "moment_μB": 0.0, "cell's_moment_μB": 0.7}, "jump_Å": 2.1, "neighbours_left_behind": 6, "other_atoms_that_moved_over_1_Å": ["Ti 1.8"], "band": [[0.0, 0.0], [1.0, 0.62], [1.7, 0.51], [1.9, 0.74], [2.0, 0.81], [2.0, 0.99], [2.1, 0.74]], "other_bands'_tops_eV": ["1.97", "2.16 (unfinished)", "2.34 (unfinished)", "2.65 (unfinished)", "2.76 (unfinished)"], "moved_with_spin": false, "rise_in_the_cell's_pressure_from_start_to_top_GPa": 1.7}}, {"cell": 3, "took_the_site_of_a_host_atom": "Ti", "solution_energy_eV": {"r²SCAN": -1.46, "PBEsol": -2.2, "RPBE": -1.3}, "barrier_eV": {"r²SCAN": 1.61, "PBEsol": 1.64, "RPBE": 1.3}, "top_over_the_element_eV": {"r²SCAN": 0.14, "PBEsol": -0.57, "RPBE": 0.0}, "end_over_start_eV": {"r²SCAN": 1.47, "PBEsol": 1.55, "RPBE": 1.14}, "log10_of_the_hop's_rate_per_s": {"100 °C": {"r²SCAN": -8.8, "PBEsol": -9.2, "RPBE": -4.7, "spread": 4.5}, "400 °C": {"r²SCAN": 1.1, "PBEsol": 0.9, "RPBE": 3.4, "spread": 2.5}}, "in_r²SCAN": {"start's_distance_from_the_void_Å": 3.2, "at_the_start": {"neighbours": {"C": {"count": 1, "shortest_Å": 2.37, "mean_Å": 2.37}, "N": {"count": 5, "shortest_Å": 2.1, "mean_Å": 2.34}, "Ti": {"count": 8, "shortest_Å": 2.84, "mean_Å": 3.41}}, "charge_e": 2.25, "volume_Å³": 12.9, "moment_μB": 0.0, "atoms_near": "N -1.55 -1.23 -0.69; N 1.17 -0.95 -1.61; N -0.42 1.23 -1.80; N 0.75 -0.29 2.12; C -1.29 1.92 0.50; Ti -0.59 -0.49 -2.73; N -1.98 1.45 1.55; N 2.38 1.65 -0.91; C -0.20 0.11 3.03; Ti -1.48 -2.93 0.37; C -1.77 -1.76 2.17; Ti -2.31 1.72 -1.77; Ti 1.02 2.09 -2.50; Ti 2.83 -0.01 -1.99; Ti 0.21 -2.35 2.63; C -1.31 -0.80 3.23; N 2.82 -1.85 1.24"}, "host_atoms_displaced_over_1_Å_at_the_start": {"Ti": 3}, "rise_in_the_cell's_pressure_on_insertion_GPa": 1.06, "estimated_change_at_a_relaxed_volume_eV": {"solution_energy": -0.03, "barrier": -0.26}, "at_the_top": {"neighbours": {"C": {"count": 1, "shortest_Å": 2.17, "mean_Å": 2.17}, "N": {"count": 5, "shortest_Å": 2.12, "mean_Å": 2.24}, "Ti": {"count": 10, "shortest_Å": 2.58, "mean_Å": 3.33}}, "charge_e": 2.11, "volume_Å³": 12.2, "moment_μB": 0.0}, "moving_most_across_the_top": "the guest", "at_the_end": {"neighbours": {"C": {"count": 1, "shortest_Å": 2.17, "mean_Å": 2.17}, "N": {"count": 5, "shortest_Å": 2.12, "mean_Å": 2.25}, "Ti": {"count": 9, "shortest_Å": 2.59, "mean_Å": 3.27}}, "charge_e": 2.09, "volume_Å³": 12.1, "moment_μB": 0.0}, "jump_Å": 3.44, "neighbours_left_behind": 9, "other_atoms_that_moved_over_1_Å": [], "band": [[0.0, 0.0], [0.5, 0.17], [0.7, 0.54], [1.6, 0.29], [2.6, 1.21], [3.4, 1.6], [3.4, 1.46]], "other_bands'_tops_eV": ["1.76"], "moved_with_spin": false, "rise_in_the_cell's_pressure_from_start_to_top_GPa": 2.3}}], "run_times": ["a search for paths on the learned potential PET-MAD-S 1.6 (121 atoms): 4,360 s on 16 vCPUs (AMD EPYC).", "r²SCAN relaxations and elastic bands in our DFT code, for a guest in a void, 16 runs (121 atoms): 36 to 108 s each on one H100.", "searches for saddles and their ends with a learned potential, and not DFT, 8 runs (121 atoms): 42 to 117 s each on one shared H100.", "searches for lower electronic states, and single points in r²SCAN, PBEsol and RPBE, in our DFT code, 7 runs (120 to 121 atoms): 29 to 87 s each on one H100.", "a search for paths on the learned potential PET-MAD-S 1.6, 2 runs (121 atoms): 2,329 to 2,579 s each on 4 vCPUs (AMD EPYC).", "r²SCAN relaxation of an element's crystal in our DFT code (2 atoms): 12 s on 8 vCPUs (AMD EPYC).", "PBEsol relaxation of an element's crystal in our DFT code (2 atoms): 8 s on 8 vCPUs (AMD EPYC).", "RPBE relaxation of an element's crystal in our DFT code (2 atoms): 9 s on 8 vCPUs (AMD EPYC).", "searches for lower electronic states, and single points in r²SCAN, PBEsol and RPBE, in our DFT code, 3 runs (120 atoms): 31 to 37 s each on one H200."]}